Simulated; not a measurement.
{"formula": "La2Zn3Sn", "space_group": "Fmmm", "property": "magnetic ground state among collinear orders", "method": {"name": "r²SCAN", "program": "dft", "known_error": "On metals with no moment on V to Ni or in an f shell in our tests, it told rightly whether a magnet has a net moment or is an antiferromagnet in 4 of 7, gave moments to 7 of 18 that have no magnetic order, and made weak magnets' moments several times too large. Its competing phases and elements may have used any of our builds. Put on one zero, their energies agreed within 0.13 meV per atom in nine of ten, but about one magnetic run in fifty ended in another state."}, "notes": ["The moments are spins alone, and a site's is that within a sphere whose radius is about 0.4 of its atom's shortest bond.", "A label such as La1 counts that element's sites, in the structure's order.", "The values with spin–orbit coupling rest on a further run, with no atom moved and the spins started along c. All the others leave it out.", "The polarisation is averaged over about 0.1 eV."], "caution": "Some of these results are doubtful; see the notes after them.", "structure": {"cell": {"a": 8.091, "b": 9.212, "c": 15.891}, "sites": [["La", "8f", 0.25, 0.25, 0.25], ["La", "8g", 0.2422, 0, 0], ["Zn", "8i", 0, 0, 0.1619], ["Zn", "16m", 0, 0.2442, 0.08], ["Sn", "8i", 0, 0, 0.3344]], "relaxed_in": "r²SCAN", "starting_structure": "a calculated one from the Alexandria database"}, "values": {"magnetic_order": "ferromagnetic", "kind_of_order_is_decided_in_this_method": true, "net_moment_μB_per_formula_unit": 0.81, "magnetisation_T": 0.064, "site_moments_μB": {"La1": 0.13, "La2": 0.13}, "spin_polarisation_at_fermi_level_percent": 25, "with_spin_orbit": {"net_spin_moment_μB_per_formula_unit": 0.81}, "without_it_on_the_same_k_points": {"net_spin_moment_μB_per_formula_unit": 0.82}, "list_of_orders": [{"order": "parallel spins", "energy_meV_per_magnetic_atom": 0}, {"order": "no moments", "energy_meV_per_magnetic_atom": 5.6}]}, "ground_state": {"method": "r²SCAN", "program": "dft", "energy_above_hull_meV_per_atom": 30}, "notes_on_the_results": {"notes": ["By their coarse meshes of k-points, the list's energies can be several meV off.", "DFT often gives a metal weak moments that the real one lacks, so this one's may not be real.", "This is the lowest state found from seven collinear starts. The list's distances and energies, per La, are from rougher runs with fewer k-points, on the structure relaxed from parallel spins. With the full k-points, and relaxed only where that promised a gain, the best other state lies 10.1 meV per La higher."]}}